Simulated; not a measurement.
{"formula": "CaMnTi(PO4)3", "space_group": "Cc", "property": "magnetic ground state among collinear orders", "method": {"name": "r²SCAN+U (U = 1.7 eV on Mn and 1.4 eV on Ti)", "program": "dft", "known_error": "On oxides and halides with a U in our tests, it told rightly whether a magnet has a net moment or is an antiferromagnet in 158 of 184, missed measured ordered moments by 0.3 μB on average, and gave an order to 10 of 11 that really have none. Its competing phases and elements may have used any of our builds. Put on one zero, their energies agreed within 0.13 meV per atom in nine of ten, but about one magnetic run in fifty ended in another state."}, "notes": ["The moments are spins alone, and a site's is that within a sphere whose radius is about 0.4 of its atom's shortest bond.", "A label such as O2 counts that element's sites, in the structure's order.", "In our tests on oxides, the gap in r²SCAN with a U missed measured ones by 0.5 eV on average, and was about as often too wide as too narrow."], "caution": "Some of these results are doubtful; see the notes after them.", "values": {"magnetic_order": "ferromagnetic", "kind_of_order_is_decided_in_this_method": true, "net_moment_μB_per_formula_unit": 4.0, "magnetisation_T": 0.2, "site_moments_μB": {"Mn": 3.29, "O2": 0.03}, "list_of_orders": [{"order": "parallel spins", "energy_meV_per_magnetic_atom": 0}, {"order": "spins opposed in half of the Mn–Mn pairs at 6.08 Å, none at 6.10 Å and none at 6.21 Å", "energy_meV_per_magnetic_atom": 2.2}, {"order": "spins opposed in all of the Mn–Mn pairs at 6.08 Å, none at 6.10 Å and none at 6.21 Å", "energy_meV_per_magnetic_atom": 4.4}, {"order": "spins opposed in half of the Mn–Mn pairs at 6.08 Å, none at 6.10 Å and all at 6.21 Å", "energy_meV_per_magnetic_atom": 8.5}]}, "structure": {"cell": {"a": 14.923, "b": 8.519, "c": 8.888, "beta": 125.41}, "sites": [["Ca", "4a", -0.002, 0.2456, 0.0003], ["Mn", "4a", 0.1442, 0.2452, 0.4345], ["Ti", "4a", 0.3532, 0.2516, 0.0531], ["P", "4a", 0.1022, 0.1023, 0.7462], ["P", "4a", 0.2464, 0.463, 0.2327], ["P", "4a", 0.3939, 0.1043, 0.745], ["O", "4a", 0.0101, 0.1835, 0.748], ["O", "4a", 0.0908, 0.1287, 0.5694], ["O", "4a", 0.0924, 0.0765, 0.2599], ["O", "4a", 0.1645, 0.3558, 0.2297], ["O", "4a", 0.1834, 0.4343, 0.5618], ["O", "4a", 0.2109, 0.1651, 0.9186], ["O", "4a", 0.2906, 0.1635, 0.5683], ["O", "4a", 0.3127, 0.4372, 0.9122], ["O", "4a", 0.3343, 0.3644, 0.2347], ["O", "4a", 0.3981, 0.1456, 0.9187], ["O", "4a", 0.4016, 0.0767, 0.2448], ["O", "4a", 0.4903, 0.1757, 0.7513]], "relaxed_in": "r²SCAN+U (U = 1.7 eV on Mn and 1.4 eV on Ti)", "starting_structure": "a calculated one from the Materials Project"}, "ground_state": {"method": "r²SCAN+U", "program": "dft", "energy_above_hull_meV_per_atom": 15}, "notes_on_the_results": {"notes": ["By their coarse meshes of k-points, the list's energies can be several meV off.", "This is the lowest state found from ten collinear starts. The list's distances and energies, per Mn, are from rougher runs with fewer k-points, on the structure relaxed from parallel spins. With the full k-points, and relaxed only where that promised a gain, the best other state of short period (spins opposed in all of the pairs at 6.08 Å, none at 6.10 Å and none at 6.21 Å) lies 4.4 meV per Mn higher. An order that turns over less often, as with two layers up and two down, or unevenly, as with one spin in four, lies closer to parallel spins, at +2.2 meV per Mn with the full k-points, but isn't counted as the best other state. The gap depends on the magnetic order: on the k-points of the final runs in r²SCAN+U, an order with opposed spins at +4.4 meV per Mn has a gap about 0.4 eV wider than the given order's. The list leaves out further states, from +8.8 up.", "The electrons with a U may settle in several states, and this is the lowest that a search found in this cell."]}}